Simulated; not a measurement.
{"formula": "MnGa2S4", "space_group": "Pm", "property": "band gap", "method": {"name": "HSE06, without phonons or spin–orbit coupling", "program": "dft", "known_error": "In our tests on eight chalcogenides of divalent manganese, HSE06 missed the measured gap by 0.3 eV on average, and was about 1 eV too narrow in the one oxide."}, "notes": ["Whether the gap is direct is judged in the zone of the magnetic cell, which is twice as large as the crystal's primitive cell and folds its bands.", "The remaining notes are on the crystal's structure and ground state.", "r²SCAN can choose the wrong magnetic order, or give one to a crystal that really has none."], "caution": "The crystal's structure or ground state is in some doubt; see the notes after the results.", "values": {"band_gap_eV": 2.25, "gap_type": "direct", "least_direct_gap_eV": 2.25}, "measured": ["Measured on MnGa2S4 (I-4): band gap 3.47 eV (single crystal, in the basal plane, spectroscopic ellipsometry).", "Measured on MnGa2S4 (I-4): band gap 3.75 eV (single crystal, along c, spectroscopic ellipsometry)."], "structure": {"cell": {"a": 6.178, "b": 3.668, "c": 6.749, "beta": 89.73}, "sites": [["Mn", "1a", 0, 0, 0], ["Ga", "1b", 0.0244, 0.5, 0.484], ["Ga", "1b", 0.4738, 0.5, 0.7949], ["S", "1a", 0.3898, 0, 0.9881], ["S", "1a", 0.8683, 0, 0.3342], ["S", "1b", 0.3813, 0.5, 0.4818], ["S", "1b", 0.8624, 0.5, 0.8045]], "relaxed_in": "r²SCAN", "starting_structure": "a calculated one from the Materials Project"}, "ground_state": {"method": "r²SCAN", "program": "dft", "energy_above_hull_meV_per_atom": 50, "band_gap_eV": 1.51, "magnetic_order": "antiferromagnetic"}, "notes_on_the_results": {"notes": ["The remaining notes are on the crystal's structure and ground state.", "The crystal lies 50 meV per atom above another structure of this formula, one from the Materials Project in space group I-4."]}, "run_times": {"this_property": ["HSE06 single point with band energies (14 atoms, 24 k-points, bands at 6 k-points, spin-polarised): 20 s on 16 vCPUs (AMD EPYC)."]}}